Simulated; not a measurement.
{"material": "amorphous Zr oxynitride with 45% N", "nominal_atomic_percent": {"N": 27.91, "O": 34.11, "Zr": 37.98}, "how_its_cells_were_made": "The learned potential PET-MAD-S 1.6 cooled 6 melts of about 100 atoms (starting temperature 3900 to 4300 K) at 87 to 280 K/ps, with its pressure corrected to DFT's, to 45% of their starting temperature, and then to 300 K in a few ps. VASP, in r²SCAN+rVV10 without spin, then relaxed each glass's atoms and volume at 0 K. Springs kept the hot anions from pairing. So fast a quench leaves more disorder than a real glass has, and the composition may really crystallise or unmix.", "cell": "Number 6 of 6. One cell's values scatter about the glass's.", "atoms_in_the_cell": {"N": 28, "O": 34, "Zr": 38}, "structure": {"method": "A learned potential's quench, last relaxed in r²SCAN+rVV10 by our DFT code.", "cubic_cell_side_angstrom": 10.882, "positions_angstrom": {"N": [[4.61, 10.13, 5.85], [4.45, 4.76, 9.8], [5.92, 9.61, 0.92], [1.77, 1.53, 2.43], [0.86, 10.23, 10.61], [1.91, 0.69, 5.42], [2.53, 9.45, 7.63], [0.09, 7.7, 6.83], [10.34, 2.09, 5.18], [7.59, 3.62, 9.19], [6.89, 6.97, 9.81], [10.0, 2.3, 8.05], [7.21, 4.63, 1.03], [1.93, 4.32, 1.92], [2.5, 6.37, 4.4], [10.6, 6.77, 3.49], [8.79, 9.75, 10.32], [3.34, 9.34, 2.6], [10.52, 10.5, 7.84], [2.31, 3.52, 4.67], [5.02, 4.13, 4.22], [5.62, 7.85, 7.11], [6.8, 1.48, 0.25], [3.07, 6.61, 7.32], [5.22, 10.53, 8.46], [10.07, 10.18, 5.01], [1.72, 5.13, 9.81], [2.06, 1.68, 8.04]], "O": [[8.07, 7.74, 4.84], [1.55, 2.44, 10.54], [7.74, 0.59, 8.06], [4.69, 1.43, 3.82], [7.88, 2.91, 5.91], [7.84, 4.93, 3.76], [7.19, 1.93, 3.42], [8.32, 5.72, 6.52], [9.85, 5.43, 8.84], [4.27, 1.05, 1.4], [7.12, 7.17, 2.24], [0.04, 4.98, 6.07], [9.89, 1.53, 2.49], [10.05, 4.64, 0.66], [4.42, 2.09, 9.71], [0.55, 7.62, 9.36], [3.71, 7.36, 10.05], [9.23, 6.98, 0.55], [8.59, 9.69, 2.18], [0.63, 9.86, 2.44], [4.55, 6.56, 1.84], [3.38, 10.2, 10.49], [7.5, 0.02, 5.56], [2.16, 8.99, 4.86], [5.42, 5.18, 6.86], [6.19, 9.92, 3.53], [4.56, 2.2, 6.56], [4.63, 3.95, 1.48], [9.99, 1.52, 10.82], [5.18, 7.19, 4.48], [10.21, 4.09, 3.02], [1.73, 7.09, 1.16], [2.29, 4.16, 7.27], [8.23, 8.74, 7.42]], "Zr": [[1.24, 2.56, 6.27], [5.89, 2.54, 5.18], [1.11, 4.96, 3.81], [0.36, 6.17, 10.83], [3.49, 10.7, 4.33], [6.1, 0.64, 2.22], [2.33, 8.79, 9.52], [5.21, 8.4, 2.51], [0.4, 2.91, 1.32], [8.28, 1.63, 9.64], [3.71, 8.08, 6.08], [5.99, 5.24, 2.59], [6.47, 9.82, 7.1], [3.32, 5.62, 0.52], [9.8, 6.74, 5.53], [5.04, 6.49, 8.72], [2.85, 3.35, 9.16], [0.34, 0.67, 3.87], [2.37, 10.73, 1.29], [3.68, 0.45, 7.39], [8.24, 9.57, 4.14], [0.83, 9.59, 6.37], [1.63, 7.92, 3.15], [0.54, 1.04, 9.21], [3.6, 4.93, 5.68], [9.2, 0.76, 6.57], [3.36, 2.94, 2.83], [8.86, 2.91, 3.97], [9.05, 5.81, 2.33], [5.86, 3.41, 10.69], [6.55, 6.56, 5.86], [1.16, 5.97, 7.78], [8.92, 4.01, 7.56], [9.68, 8.82, 8.67], [7.52, 8.39, 0.39], [8.19, 5.43, 10.23], [5.19, 0.21, 10.34], [10.01, 10.54, 0.93]]}}, "density": {"method": "The volume that VASP's r²SCAN+rVV10 gave after the learned potential's quench.", "known_error": "It was 4% from the measured density (root mean square) in 45 oxide glasses and dense films.", "g_per_cm3": 5.67}, "thermal_conductivity": {"method": "Calculated by the harmonic theory of Allen and Feldman, in r²SCAN+rVV10 without spin, by our plane-wave PAW DFT code. That relaxed the cell's atoms again at its volume, to 0.003 eV/Å, and found its force constants by perturbation theory, at 500 eV and Γ. They were interpolated to 4×4×4 wavevectors, with the long-ranged forces of the Born charges. A mode's diffusivity sums its couplings to the others by the heat flux, and we gave that sum's delta function a Gaussian's standard deviation of 1.1 meV, which is four spacings of the lower half of the modes. The modes have Bose–Einstein statistics, and the structure is frozen at every temperature. Anharmonicity, the long free paths of sound waves, any electrons' heat and a film's interfaces are left out.", "known_error": "It usually reads low, and it failed its check on films. For about 55 bulk oxide glasses at room temperature, it gave a median 0.8 of the measured value, and 0.65 to 1.1 for eight in ten. About a quarter of those were measured as diffusivities, which we multiplied by our own heat capacities. For 19 oxide and nitride films the median was 0.8 too, but that range was 0.5 to 1.6, and it predicted the changes between one laboratory's films no better than assuming none. In–Zn and In–Ga–Zn oxides read 0.45 to 0.75, and no oxide of Hf or Zr could be checked. Other temperatures are nearly unchecked, and the cold values can be much lower still, as Si₃N₄'s was at 100 K.", "at_300_k_w_per_m_k": 1.04, "along_x_y_and_z_at_300_k_w_per_m_k": [1.13, 0.928, 1.07], "by_temperature_w_per_m_k": {"100 K": 0.519, "150 K": 0.727, "200 K": 0.873, "250 K": 0.973, "300 K": 1.04, "400 K": 1.13, "500 K": 1.18, "600 K": 1.2}}, "dielectric_response": {"method": "Perturbation theory in r²SCAN+rVV10 by our DFT code, on a shifted 2×2×2 mesh, with the ions' part from the harmonic modes at Γ. One soft mode can dominate that part in a cell.", "known_error": "These weren't themselves checked against measurements. In 356 oxide cells both constants were a median 2% above those of a method in VASP, whose static constant erred by about 25% against measured oxides. That one was 1.6 to 1.8 times too high for five of nine films with much La or Zr, and only 0.4 to 0.6 of the four highest measured constants, those of Nb₂O₅, SrTa₂O₆, LaLuO₃ and a bismuth borate.", "electronic_dielectric_constant": 6.47, "static_dielectric_constant": 34.2, "mean_born_charges_e": {"N": -3.52, "O": -2.84, "Zr": 5.13}}, "notes_on_the_results": {"remarks": ["4 of the 6 melts showed Bragg peaks at first, and ended amorphous only when cooled again, faster."]}, "run_times": ["r²SCAN+rVV10 relaxation, perturbation theory with a field and Allen–Feldman sums in our DFT code (100 atoms): 563 s on 16 vCPUs (AMD EPYC)."]}